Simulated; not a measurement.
{"fragment": "Ru(CH3C(CH2)CC(CH2)CH3)(EtCp)", "formula": "RuC14H19", "abbreviations": {"EtCp": "ethylcyclopentadienyl, C7H9"}, "face": "Ru(10-11)", "about": "Part of a network of reactions for the thermal atomic layer deposition of Ru on itself. The slab was cut from the crystal at rev-vdW-DF2's lattice (a = 2.711, c = 4.276 Å), and is 6.5 Å thick, with its lowest 50% of atoms held. In rev-vdW-DF2 its surface energy is 10% above that of the lowest face that was tried, (0001). In rev-vdW-DF2's tests of this slab with Cl, CO and an adatom, a finer k-mesh than the energies' moved an energy of adsorption by up to 0.02 eV (1.0%), a wider cell (where the site was the same) by 0.008 eV (0.4%), and more held layers by 0.09 eV (4.8%), where the percentages are of those energies' mean size.", "method": "Plane-wave PAW DFT. rev-vdW-DF2 made the structures and vibrations, from starts that learned potentials proposed, and r²SCAN+rVV10, optB88-vdW and RPBE are single points on those structures. optB88-vdW is close kin to rev-vdW-DF2, so their agreement shows little, and RPBE has no dispersion, so it binds large fragments too weakly. A star marks what is adsorbed. Each fragment is alone in its cell on a clean face, where a film that grows is crowded and rough. Energies are electronic, with no zero-point energy unless they say so. The slab is Ru96, with its lowest 48 atoms held, in a cell of 1.59 nm² by 25 Å, with a dipole correction. Its k-mesh is 2×2 shifted for structures and 2×2 shifted for energies, which are extrapolated from a Gaussian smearing of 0.2 eV. Each energy had a search for lower electronic states. rev-vdW-DF2's also tested for a magnet, and the other methods have spin only where it found one. Free molecules and solids were relaxed in rev-vdW-DF2 too, in cells and meshes of their own, and each method has one cutoff for them and the slab. Atoms count as bonded within 1.22 times the sum of their covalent radii plus 0.1 Å, and hollows of different stacking aren't told apart. Wavenumbers are with the slab held still, so by the reduced mass the stretch of a bond to one of its atoms is too low, by up to about half where that atom is much the lighter.", "search": "The learned potential PET-MAD relaxed 112 starts, which were made by docking it at random sites. It then tried 96 changes to the lowest. Another learned potential relaxed 144 more starts. DFT relaxed 4 of the proposed structures.", "known_errors": ["Against 9 binding energies of H, O and small molecules on Ru, Rh and Ir, derived from measurements, the mean absolute error was 0.33 eV (29% of the mean size) in rev-vdW-DF2, 0.49 (43%) in r²SCAN+rVV10, 0.33 (29%) in optB88-vdW and 0.29 (25%) in RPBE. In rev-vdW-DF2, all of them were too strong. RPBE's error is mostly that of NH₃ and two alkanes, which it binds too weakly or not at all. In rev-vdW-DF2, 7 differences between them of over 0.2 eV (0.61 on average) were 25% off, and 100% had the right sign. So rev-vdW-DF2 missed our pass mark (0.2 eV and 25%, with differences under 50% off and 85% right in sign). Trends between faces are barely tested. No measured case had a halogen, a precursor or a large ligand, or was on Mo or a compound.", "In all 26 whole reactions that were checked against tabulated enthalpies (of metal halides, carbonyls and RuO₄), all four methods put the way from the gaseous precursor to the film too far uphill, by a mean 1.6 to 1.9 eV a molecule (47% to 57% of the mean size). Their spread doesn't show this error, and how it's shared among the steps is unknown.", "A random 75 early fragments were searched again, about three times as hard and from another seed. In rev-vdW-DF2 that found a state over 0.1 eV lower (3% of a mean formation energy) in 6 of them, by at most 0.8 eV. The larger ones among them had had about 50 to 65 starts on PET-MAD, where later ones have 112."], "first_starts_that_became_something_else_on_PET-MAD": {"Ru(CH3C(CH)CC(CH2)CH3)(EtCp)* + H*": 7, "Ru(cyclo[C(CH2CH3)CHCCHCH])(CH3C(CH2)CC(CH2)CH3)* + H*": 3, "Ru(CH3C(C)CH2)(CH3CCH2)(EtCp)*": 2, "Ru(cyclo[C(CH2CH3)CCHCHCH])(CH3C(CH2)CC(CH2)CH3)* + H*": 2, "others": 4}, "formation_energy_eV": {"reaction": "Ru(solid) + 14 CH4(g) → Ru(CH3C(CH2)CC(CH2)CH3)(EtCp)* + 18.5 H2(g)", "rev-vdW-DF2": 9.91, "r²SCAN+rVV10": 11.01, "optB88-vdW": 10.08, "RPBE": 15.08, "range": "5.17 eV, 45% of their mean size (1.10 eV without RPBE)", "signs": "agree"}, "in_rev-vdW-DF2": {"bonded": "Ru to 4 Ru; C to 2 Ru; C to 1 Ru (×3); C to 3 Ru; H to 1 Ru", "bonds_to_the_slab_Å": {"Ru1–Ru(s)": [2.61, 2.65, 2.68, 2.74], "C2–Ru(s)": [2.19, 2.49], "C5–Ru(s)": [2.18], "C10–Ru(s)": [2.07, 2.35, 2.42], "C11–Ru(s)": [2.21], "C12–Ru(s)": [2.17], "H14–Ru(s)": [1.77]}, "own_bonds_Å": {"C2–H3": 1.15, "C2–C5": 1.47, "C5–C6": 1.52, "C5–C10": 1.45, "C10–C11": 1.46, "Ru1–C12": 2.15, "C11–C12": 1.51, "C12–H14": 1.27, "C11–C15": 1.52, "C19–C23": 1.52, "Ru1–C26": 2.35, "C23–C26": 1.5, "Ru1–C27": 2.3, "C26–C27": 1.43, "Ru1–C29": 2.25, "C27–C29": 1.44, "Ru1–C31": 2.23, "C29–C31": 1.43, "Ru1–C33": 2.26, "C26–C33": 1.42, "C31–C33": 1.44}, "bader_charge_e": -0.63, "bader_charges_e": {"Ru1": 0.39, "C2": -0.25, "C5": -0.09, "C6": 0.02, "C10": -0.28, "C11": -0.08, "C12": -0.28, "C15": 0.02, "C19": 0.02, "C23": 0.06, "C26": -0.06, "C27": -0.12, "C29": -0.09, "C31": -0.1, "C33": -0.1}, "work_function_eV": {"clean": 5.2, "with_it": 4.04}, "d_band_centre_of_the_bonded_atoms_when_clean_eV": -1.38, "largest_move_of_a_slab_atom_Å": 0.14, "wavenumbers_cm-1": "44 53 68 82 97 115 122 126 146 156 166 173 189 232 245 251 260 291 301 326 336 342 348 352 357 417 421 448 521 536 558 562 577 610 620 721 749 781 782 806 818 825 856 859 875 897 935 948 970 974 986 997 1000 1015 1017 1043 1048 1053 1090 1141 1174 1193 1211 1222 1233 1290 1319 1328 1339 1341 1344 1355 1364 1371 1387 1390 1400 1410 1419 1431 1442 1445 1462 1616 2484 2791 2884 2897 2903 2915 2918 2943 2954 2962 2985 2986 2996 3002 3010 3128 3136 3145", "poses_and_their_eV_above_it_on_the_structures_mesh": [["Ru to 4 Ru; C to 2 Ru; C to 1 Ru (×3); C to 3 Ru; H to 1 Ru", 0.0], ["Ru to 4 Ru; C to 2 Ru; C to 1 Ru (×4); C to 3 Ru", 0.37]], "structure_Å": "Ru1 0.00 0.00 1.78; C2 0.41 4.89 1.72; H3 1.24 4.16 2.02; H4 0.61 5.87 2.19; C5 -0.96 4.40 1.92; C6 -1.85 5.26 2.80; H7 -1.46 6.29 2.82; H8 -1.87 4.88 3.84; H9 -2.89 5.30 2.45; C10 -1.25 3.03 1.53; C11 -2.37 2.19 1.93; C12 -2.00 0.73 2.08; H13 -2.31 0.37 3.08; H14 -2.94 0.04 1.58; C15 -3.50 2.62 2.85; H16 -4.29 1.85 2.84; H17 -3.14 2.74 3.89; H18 -3.98 3.56 2.54; C19 -1.12 -3.41 3.53; H20 -1.56 -3.03 4.46; H21 -1.26 -4.50 3.51; H22 -1.69 -2.99 2.68; C23 0.36 -3.05 3.41; H24 0.93 -3.50 4.25; H25 0.78 -3.50 2.48; C26 0.64 -1.58 3.39; C27 1.81 -0.96 2.83; H28 2.66 -1.48 2.38; C29 1.77 0.45 3.10; H30 2.53 1.18 2.82; C31 0.56 0.71 3.81; H32 0.22 1.68 4.17; C33 -0.13 -0.54 3.97; H34 -1.08 -0.68 4.47; Ru(s) 1.78 0.38 -0.26; Ru(s) 0.07 -1.71 -0.24; Ru(s) -1.99 -0.13 0.09; Ru(s) -0.13 2.07 0.08; Ru(s) -1.09 4.57 -0.24; Ru(s) 1.57 4.15 0.02; Ru(s) -2.81 2.41 -0.22"}, "doubts": ["Some of these results are doubtful; see the notes after them."], "notes_on_the_results": {"doubts": ["In DFT 2 of its 4 starts didn't stay whole, and the lowest of those became Ru(CH3C(CH)CC(CH2)CH3)(EtCp)* + H*, so this minimum may be a high and short-lived one, whose energy is no guide to how strongly the face binds it."]}, "run_times": ["a search for a fragment's poses with the learned potential PET-MAD (130 atoms): 1,479 s on 16 vCPUs (AMD EPYC).", "relaxations with a learned potential, and not DFT (130 atoms): 38 s on one shared H100.", "rev-vdW-DF2 relaxation of a slab, 5 runs (96 to 130 atoms): 107 to 915 s each on 16 vCPUs (AMD EPYC, Intel Xeon).", "rev-vdW-DF2 single point on a slab, with a search for lower electronic states, 3 runs (96 to 130 atoms): 45 to 522 s each on 16 vCPUs (AMD EPYC, Intel Xeon).", "r²SCAN+rVV10 single point on a slab, with a search for lower electronic states, 2 runs (96 to 130 atoms): 325 to 422 s each on 16 vCPUs (AMD EPYC, Intel Xeon).", "optB88-vdW single point on a slab, with a search for lower electronic states, 2 runs (96 to 130 atoms): 58 to 205 s each on 16 vCPUs (AMD EPYC, Intel Xeon).", "RPBE single point on a slab, with a search for lower electronic states, 2 runs (96 to 130 atoms): 39 to 61 s each on 16 vCPUs (AMD EPYC).", "rev-vdW-DF2 force constants of an adsorbate by finite differences in the DFT code, 6 runs (130 atoms): 1,287 to 1,859 s each on 16 vCPUs (AMD EPYC, Intel Xeon)."]}